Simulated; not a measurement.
{"material": "amorphous Mg₀.₈Nd₀.₂O₁.₁ on GaN", "family": "amorphous insulators on GaN and silicon carbide", "design": {"channel": "GaN", "host": "Mg", "guest": "Nd", "share": 0.2, "nitrogen": 0}, "what": "one periodic stack of amorphous Mg₀.₈Nd₀.₂O₁.₁ and GaN(0001), with two interfaces", "formula": "Ga120Mg48Nd12H18N120O75", "method": "Quenched from the melt with the learned potential PET-MAD, and partly relaxed in r²SCAN (our DFT code) with the channel's inner planes held. The barriers use this stack's line-up, HSE06 edges for the channel, and dielectric-dependent PBE0 edges for the vibrating glass. The channel is two mirrored halves, whose backs are capped with hydrogen and face each other across a gap.", "check_against_measurements": {"summary": "Barriers for holes were compared with 18 photoemission values from three groups, mostly of simple oxides on GaN. A change of insulator within one group's values was 0.63 eV off, against 1.03 eV for predicting no change, but among the metal oxides alone it was hardly better than predicting no change. Barriers for electrons failed the same check (1.6 eV off, no better than no change), and oxynitrides, the interface's own dipole and the other properties are unchecked.", "properties": {"barrier for holes": {"bar": "missed, with an error in a change of 0.63 eV, where 0.5 was allowed and predicting no change gives 1.03", "least_change_taken_as_resolved": "0.65 eV"}}, "failed": {"barrier for electrons": "an error in a change of 1.63 eV, against a bar of 0.50 and 1.60 for predicting no change"}}, "known_limit": "Against 12 measured cases on GaN and SiC, ten of this method's conduction edges were within about 0.8 eV, as often high as low. MgO's was about 3 eV too low, and that of an oxide of Al and Ti 1.5 eV too high. So a change in the barrier for electrons between insulators was no better than predicting none. Where our DFT code holds a lanthanide's 4f shell in the core, it uses pslibrary's PAW files with an added f projector. That projector was set by agreement with VASP, so a repeat in VASP isn't wholly independent.", "caveats": ["The learned potential treated Nd as La. DFT has Nd with its 4f shell in the core, so the edges leave out any 4f levels.", "By our own rule, a cell is partly crystallised if its cations' strongest Bragg peak is over half a perfect crystal's. Glassy ones have 0.15 to 0.4 of it, and some lie between.", "The hybrid's gaps of these glasses can miss those of real films by about 2 eV either way. Silica's is 9.9 eV against a measured 8.9 (Afanas'ev and Stesmans, 2000), and MgO's barriers on GaN are 2.3 eV for holes and 0.1 for electrons, against a measured 1.2 and 2.8 (Supardan and colleagues, 2019)."], "why_null": "On GaN, this method put the conduction edge about 3 eV too low for MgO, and 1.5 eV too high for an oxide of Al and Ti, so it gives no barrier for electrons for insulators like those.", "against_photoemission": "This very pair wasn't compared. In the check's MgO on GaN, the insulator's conduction edge over the channel's valence edge is 2.91 eV below one group's measured value, and the barrier for holes is 1.12 eV above one group's measured value. This design may miss by another amount.", "quench_ps": 13.8, "partly_crystallised": false, "strongest_bragg_peak_of_the_cations": 0.272, "barriers_ev": {"electrons": null, "holes": 1.721}, "r2scan_gap_at_one_k_point_ev": 2.218, "largest_force_left_ev_angstrom": 0.059, "structure_from_learned_potential": {"lattice_angstrom": [[9.567, 5.524, 0.0], [-9.567, 5.524, 0.0], [0.0, 0.0, 46.943]], "sites_fractional": [["Ga", 0.0033, 0.5016, 0.5969], ["Ga", 0.1721, 0.8332, 0.5972], ["Ga", 0.0042, 0.0001, 0.5975], ["Ga", 0.1698, 0.3358, 0.5995], ["Ga", 0.3337, 0.6662, 0.5981], ["Ga", 0.3371, 0.168, 0.598], ["Ga", 0.5017, 0.4977, 0.5981], ["Ga", 0.6667, 0.831, 0.5972], ["Ga", 0.5045, 0.999, 0.5979], ["Ga", 0.6694, 0.3341, 0.5966], ["Ga", 0.8346, 0.6661, 0.5976], ["Ga", 0.8351, 0.1657, 0.5968], ["N", 0.1695, 0.6668, 0.5833], ["N", 0.3381, 0.0018, 0.5843], ["N", 0.1702, 0.1694, 0.5847], ["N", 0.335, 0.4999, 0.5847], ["N", 0.5007, 0.8316, 0.584], ["N", 0.5018, 0.3328, 0.5837], ["N", 0.6675, 0.6647, 0.5842], ["N", 0.8353, 0.9979, 0.584], ["N", 0.6686, 0.1657, 0.5835], ["N", 0.836, 0.5012, 0.5836], ["N", 0.0035, 0.8329, 0.5841], ["N", 0.0034, 0.3333, 0.5843], ["Ga", 0.1672, 0.6667, 0.5422], ["Ga", 0.3342, 0.0005, 0.5426], ["Ga", 0.1673, 0.1675, 0.5428], ["Ga", 0.3334, 0.4999, 0.5429], ["Ga", 0.4998, 0.833, 0.5425], ["Ga", 0.5001, 0.3333, 0.5423], ["Ga", 0.6666, 0.6661, 0.5425], ["Ga", 0.8336, 0.9996, 0.5424], ["Ga", 0.6667, 0.1664, 0.5422], ["Ga", 0.8337, 0.5003, 0.5422], ["Ga", 0.0004, 0.8332, 0.5425], ["Ga", 0.0009, 0.3334, 0.5426], ["N", 0.0, 0.5, 0.5287], ["N", 0.1667, 0.8333, 0.5287], ["N", 0.0, 0.0, 0.5287], ["N", 0.1667, 0.3333, 0.5287], ["N", 0.3333, 0.6667, 0.5287], ["N", 0.3333, 0.1667, 0.5287], ["N", 0.5, 0.5, 0.5287], ["N", 0.6667, 0.8333, 0.5287], ["N", 0.5, 0.0, 0.5287], ["N", 0.6667, 0.3333, 0.5287], ["N", 0.8333, 0.6667, 0.5287], ["N", 0.8333, 0.1667, 0.5287], ["Ga", 0.0, 0.5, 0.487], ["Ga", 0.1667, 0.8333, 0.487], ["Ga", 0.0, 0.0, 0.487], ["Ga", 0.1667, 0.3333, 0.487], ["Ga", 0.3333, 0.6667, 0.487], ["Ga", 0.3333, 0.1667, 0.487], ["Ga", 0.5, 0.5, 0.487], ["Ga", 0.6667, 0.8333, 0.487], ["Ga", 0.5, 0.0, 0.487], ["Ga", 0.6667, 0.3333, 0.487], ["Ga", 0.8333, 0.6667, 0.487], ["Ga", 0.8333, 0.1667, 0.487], ["N", 0.1667, 0.6667, 0.4734], ["N", 0.3333, 1.0, 0.4734], ["N", 0.1667, 0.1667, 0.4734], ["N", 0.3333, 0.5, 0.4734], ["N", 0.5, 0.8333, 0.4734], ["N", 0.5, 0.3333, 0.4734], ["N", 0.6667, 0.6667, 0.4734], ["N", 0.8333, 1.0, 0.4734], ["N", 0.6667, 0.1667, 0.4734], ["N", 0.8333, 0.5, 0.4734], ["N", 0.0, 0.8333, 0.4734], ["N", 1.0, 0.3333, 0.4734], ["Ga", 0.1667, 0.6667, 0.4317], ["Ga", 0.3333, 1.0, 0.4317], ["Ga", 0.1667, 0.1667, 0.4317], ["Ga", 0.3333, 0.5, 0.4317], ["Ga", 0.5, 0.8333, 0.4317], ["Ga", 0.5, 0.3333, 0.4317], ["Ga", 0.6667, 0.6667, 0.4317], ["Ga", 0.8333, 1.0, 0.4317], ["Ga", 0.6667, 0.1667, 0.4317], ["Ga", 0.8333, 0.5, 0.4317], ["Ga", 0.0, 0.8333, 0.4317], ["Ga", 1.0, 0.3333, 0.4317], ["N", 0.0, 0.5, 0.4181], ["N", 0.1667, 0.8333, 0.4181], ["N", 0.0, 0.0, 0.4181], ["N", 0.1667, 0.3333, 0.4181], ["N", 0.3333, 0.6667, 0.4181], ["N", 0.3333, 0.1667, 0.4181], ["N", 0.5, 0.5, 0.4181], ["N", 0.6667, 0.8333, 0.4181], ["N", 0.5, 0.0, 0.4181], ["N", 0.6667, 0.3333, 0.4181], ["N", 0.8333, 0.6667, 0.4181], ["N", 0.8333, 0.1667, 0.4181], ["Ga", 0.0, 0.5, 0.3764], ["Ga", 0.1667, 0.8333, 0.3764], ["Ga", 0.0, 0.0, 0.3764], ["Ga", 0.1667, 0.3333, 0.3764], ["Ga", 0.3333, 0.6667, 0.3764], ["Ga", 0.3333, 0.1667, 0.3764], ["Ga", 0.5, 0.5, 0.3764], ["Ga", 0.6667, 0.8333, 0.3764], ["Ga", 0.5, 0.0, 0.3764], ["Ga", 0.6667, 0.3333, 0.3764], ["Ga", 0.8333, 0.6667, 0.3764], ["Ga", 0.8333, 0.1667, 0.3764], ["N", 0.1667, 0.6667, 0.3628], ["N", 0.3333, 1.0, 0.3628], ["N", 0.1667, 0.1667, 0.3628], ["N", 0.3333, 0.5, 0.3628], ["N", 0.5, 0.8333, 0.3628], ["N", 0.5, 0.3333, 0.3628], ["N", 0.6667, 0.6667, 0.3628], ["N", 0.8333, 1.0, 0.3628], ["N", 0.6667, 0.1667, 0.3628], ["N", 0.8333, 0.5, 0.3628], ["N", 0.0, 0.8333, 0.3628], ["N", 1.0, 0.3333, 0.3628], ["H", 0.3333, 1.0, 0.341], ["H", 0.1667, 0.1667, 0.341], ["H", 0.3333, 0.5, 0.341], ["H", 0.5, 0.8333, 0.341], ["H", 0.6667, 0.6667, 0.341], ["H", 0.6667, 0.1667, 0.341], ["H", 0.8333, 0.5, 0.341], ["H", 0.0, 0.8333, 0.341], ["H", 1.0, 0.3333, 0.341], ["Ga", 0.9957, 0.5005, 0.9999], ["Ga", 0.1654, 0.8305, 0.9994], ["Ga", 0.9967, 0.9936, 0.0032], ["Ga", 0.1678, 0.3268, 0.0017], ["Ga", 0.329, 0.6601, 0.9979], ["Ga", 0.3343, 0.164, 0.001], ["Ga", 0.4995, 0.4951, 0.999], ["Ga", 0.6583, 0.8271, 0.0], ["Ga", 0.498, 0.9964, 0.0002], ["Ga", 0.6649, 0.3299, 0.0004], ["Ga", 0.8298, 0.666, 0.9998], ["Ga", 0.8337, 0.1636, 0.003], ["N", 0.1654, 0.6632, 0.0128], ["N", 0.3321, 0.9961, 0.0139], ["N", 0.1658, 0.1613, 0.015], ["N", 0.333, 0.4971, 0.0131], ["N", 0.4925, 0.8273, 0.0134], ["N", 0.4998, 0.3308, 0.0142], ["N", 0.6627, 0.6634, 0.0135], ["N", 0.8278, 0.9935, 0.0147], ["N", 0.6652, 0.1634, 0.0141], ["N", 0.8297, 0.4985, 0.0137], ["N", 0.9986, 0.8273, 0.0145], ["N", 0.0017, 0.3343, 0.0135], ["Ga", 0.1672, 0.6666, 0.0547], ["Ga", 0.333, 0.9992, 0.0553], ["Ga", 0.1671, 0.1663, 0.0561], ["Ga", 0.3341, 0.5006, 0.0549], ["Ga", 0.4988, 0.8323, 0.055], ["Ga", 0.5002, 0.3335, 0.0554], ["Ga", 0.6663, 0.6662, 0.055], ["Ga", 0.8321, 0.9986, 0.056], ["Ga", 0.6658, 0.1663, 0.0556], ["Ga", 0.833, 0.5001, 0.0552], ["Ga", 0.0001, 0.8318, 0.0557], ["Ga", 0.0008, 0.3343, 0.0555], ["N", 0.0, 0.5, 0.069], ["N", 0.1667, 0.8333, 0.069], ["N", 0.0, 0.0, 0.069], ["N", 0.1667, 0.3333, 0.069], ["N", 0.3333, 0.6667, 0.069], ["N", 0.3333, 0.1667, 0.069], ["N", 0.5, 0.5, 0.069], ["N", 0.6667, 0.8333, 0.069], ["N", 0.5, 0.0, 0.069], ["N", 0.6667, 0.3333, 0.069], ["N", 0.8333, 0.6667, 0.069], ["N", 0.8333, 0.1667, 0.069], ["Ga", 0.0, 0.5, 0.1107], ["Ga", 0.1667, 0.8333, 0.1107], ["Ga", 0.0, 0.0, 0.1107], ["Ga", 0.1667, 0.3333, 0.1107], ["Ga", 0.3333, 0.6667, 0.1107], ["Ga", 0.3333, 0.1667, 0.1107], ["Ga", 0.5, 0.5, 0.1107], ["Ga", 0.6667, 0.8333, 0.1107], ["Ga", 0.5, 0.0, 0.1107], ["Ga", 0.6667, 0.3333, 0.1107], ["Ga", 0.8333, 0.6667, 0.1107], ["Ga", 0.8333, 0.1667, 0.1107], ["N", 0.1667, 0.6667, 0.1243], ["N", 0.3333, 1.0, 0.1243], ["N", 0.1667, 0.1667, 0.1243], ["N", 0.3333, 0.5, 0.1243], ["N", 0.5, 0.8333, 0.1243], ["N", 0.5, 0.3333, 0.1243], ["N", 0.6667, 0.6667, 0.1243], ["N", 0.8333, 1.0, 0.1243], ["N", 0.6667, 0.1667, 0.1243], ["N", 0.8333, 0.5, 0.1243], ["N", 0.0, 0.8333, 0.1243], ["N", 1.0, 0.3333, 0.1243], ["Ga", 0.1667, 0.6667, 0.166], ["Ga", 0.3333, 1.0, 0.166], ["Ga", 0.1667, 0.1667, 0.166], ["Ga", 0.3333, 0.5, 0.166], ["Ga", 0.5, 0.8333, 0.166], ["Ga", 0.5, 0.3333, 0.166], ["Ga", 0.6667, 0.6667, 0.166], ["Ga", 0.8333, 1.0, 0.166], ["Ga", 0.6667, 0.1667, 0.166], ["Ga", 0.8333, 0.5, 0.166], ["Ga", 0.0, 0.8333, 0.166], ["Ga", 1.0, 0.3333, 0.166], ["N", 0.0, 0.5, 0.1796], ["N", 0.1667, 0.8333, 0.1796], ["N", 0.0, 0.0, 0.1796], ["N", 0.1667, 0.3333, 0.1796], ["N", 0.3333, 0.6667, 0.1796], ["N", 0.3333, 0.1667, 0.1796], ["N", 0.5, 0.5, 0.1796], ["N", 0.6667, 0.8333, 0.1796], ["N", 0.5, 0.0, 0.1796], ["N", 0.6667, 0.3333, 0.1796], ["N", 0.8333, 0.6667, 0.1796], ["N", 0.8333, 0.1667, 0.1796], ["Ga", 0.0, 0.5, 0.2213], ["Ga", 0.1667, 0.8333, 0.2213], ["Ga", 0.0, 0.0, 0.2213], ["Ga", 0.1667, 0.3333, 0.2213], ["Ga", 0.3333, 0.6667, 0.2213], ["Ga", 0.3333, 0.1667, 0.2213], ["Ga", 0.5, 0.5, 0.2213], ["Ga", 0.6667, 0.8333, 0.2213], ["Ga", 0.5, 0.0, 0.2213], ["Ga", 0.6667, 0.3333, 0.2213], ["Ga", 0.8333, 0.6667, 0.2213], ["Ga", 0.8333, 0.1667, 0.2213], ["N", 0.1667, 0.6667, 0.2349], ["N", 0.3333, 1.0, 0.2349], ["N", 0.1667, 0.1667, 0.2349], ["N", 0.3333, 0.5, 0.2349], ["N", 0.5, 0.8333, 0.2349], ["N", 0.5, 0.3333, 0.2349], ["N", 0.6667, 0.6667, 0.2349], ["N", 0.8333, 1.0, 0.2349], ["N", 0.6667, 0.1667, 0.2349], ["N", 0.8333, 0.5, 0.2349], ["N", 0.0, 0.8333, 0.2349], ["N", 1.0, 0.3333, 0.2349], ["H", 0.3333, 1.0, 0.2567], ["H", 0.1667, 0.1667, 0.2567], ["H", 0.3333, 0.5, 0.2567], ["H", 0.5, 0.8333, 0.2567], ["H", 0.6667, 0.6667, 0.2567], ["H", 0.6667, 0.1667, 0.2567], ["H", 0.8333, 0.5, 0.2567], ["H", 0.0, 0.8333, 0.2567], ["H", 1.0, 0.3333, 0.2567], ["O", 0.3281, 0.6482, 0.9577], ["O", 0.7058, 0.3586, 0.7861], ["O", 0.6669, 0.3239, 0.9607], ["O", 0.6485, 0.8363, 0.9609], ["Mg", 0.3438, 0.8431, 0.6588], ["Mg", 0.2655, 0.0784, 0.8878], ["Mg", 0.1589, 0.1357, 0.9471], ["Mg", 0.478, 0.3921, 0.7279], ["O", 0.4373, 0.5421, 0.8482], ["O", 0.3416, 0.1664, 0.6381], ["O", 0.8564, 0.0135, 0.6816], ["Mg", 0.6364, 0.6475, 0.8421], ["Mg", 0.6846, 0.9979, 0.6559], ["O", 0.6661, 0.8282, 0.6369], ["O", 0.1093, 0.6782, 0.8096], ["Nd", 0.0099, 0.2119, 0.7233], ["Mg", 0.5089, 0.1576, 0.6538], ["Mg", 0.8286, 0.9923, 0.9492], ["O", 0.3405, 0.8663, 0.913], ["O", 0.7512, 0.1517, 0.9075], ["Nd", 0.983, 0.2869, 0.8778], ["O", 0.3233, 0.8238, 0.7451], ["O", 0.0189, 0.9215, 0.8054], ["Nd", 0.4884, 0.6492, 0.667], ["O", 0.9466, 0.4715, 0.7465], ["Mg", 0.004, 0.6786, 0.6536], ["O", 0.3264, 0.6657, 0.6377], ["O", 0.9893, 0.9875, 0.9643], ["O", 0.0968, 0.3893, 0.8337], ["Nd", 0.148, 0.6567, 0.9229], ["Mg", 0.6937, 0.9614, 0.8872], ["O", 0.6764, 0.7742, 0.8088], ["O", 0.8751, 0.0563, 0.8584], ["O", 0.7295, 0.7326, 0.6907], ["O", 0.1225, 0.0002, 0.9157], ["O", 0.429, 0.4256, 0.6913], ["Nd", 0.5852, 0.9402, 0.8121], ["O", 0.1817, 0.8325, 0.6367], ["O", 0.6779, 0.4829, 0.7263], ["Mg", 0.0085, 0.3358, 0.9501], ["O", 0.0032, 0.5071, 0.6362], ["O", 0.4692, 0.4584, 0.7678], ["Mg", 0.505, 0.3239, 0.9393], ["O", 0.8615, 0.421, 0.8593], ["O", 0.4942, 0.4853, 0.6374], ["O", 0.5577, 0.8964, 0.6932], ["Nd", 0.6169, 0.2213, 0.8817], ["Mg", 0.27, 0.0822, 0.7113], ["O", 0.9576, 0.6843, 0.9087], ["O", 0.5753, 0.7388, 0.7391], ["O", 0.4917, 0.4808, 0.9599], ["O", 0.8434, 0.1658, 0.9632], ["Mg", 0.3943, 0.6154, 0.8832], ["O", 0.0964, 0.2594, 0.7703], ["Nd", 0.9945, 0.1414, 0.8126], ["Nd", 0.6854, 0.4923, 0.6725], ["Mg", 0.8388, 0.7411, 0.8038], ["O", 0.2344, 0.1961, 0.8609], ["O", 0.6717, 0.3292, 0.6356], ["O", 0.3675, 0.0232, 0.6848], ["O", 0.1492, 0.9491, 0.7408], ["Nd", 0.557, 0.0865, 0.7185], ["Mg", 0.5307, 0.6582, 0.7781], ["O", 0.3361, 0.1644, 0.9618], ["Mg", 0.9986, 0.1646, 0.6561], ["O", 0.6783, 0.2539, 0.6858], ["Mg", 0.2841, 0.3286, 0.7793], ["Mg", 0.8051, 0.5144, 0.7583], ["Mg", 0.9861, 0.9045, 0.7622], ["O", 0.1056, 0.4189, 0.9146], ["Mg", 0.3202, 0.3131, 0.658], ["O", 0.531, 0.3026, 0.8448], ["O", 0.5142, 0.9951, 0.6378], ["O", 0.7885, 0.189, 0.7347], ["Mg", 0.813, 0.5682, 0.8786], ["Mg", 0.0017, 0.8344, 0.9423], ["O", 0.6816, 0.4398, 0.9091], ["Mg", 0.4163, 0.7531, 0.7217], ["Mg", 0.7165, 0.6762, 0.7312], ["O", 0.3225, 0.1907, 0.7946], ["O", 0.1529, 0.1387, 0.6904], ["O", 0.7948, 0.1369, 0.7995], ["Mg", 0.8175, 0.5034, 0.9422], ["O", 0.1659, 0.8351, 0.9601], ["O", 0.4054, 0.4694, 0.9057], ["O", 0.9916, 0.3349, 0.6848], ["Mg", 0.8318, 0.2872, 0.7714], ["Mg", 0.176, 0.9922, 0.6554], ["O", 0.8359, 0.1652, 0.6362], ["O", 0.9131, 0.5454, 0.6868], ["Mg", 0.3017, 0.0338, 0.7685], ["Mg", 0.1612, 0.8655, 0.8202], ["Mg", 0.8593, 0.3744, 0.7097], ["O", 0.0111, 0.001, 0.6371], ["O", 0.1708, 0.3388, 0.6401], ["Mg", 0.0499, 0.5454, 0.8396], ["O", 0.8289, 0.9256, 0.912], ["Mg", 0.4769, 0.831, 0.9397], ["Mg", 0.9839, 0.9493, 0.7006], ["O", 0.2648, 0.6648, 0.6916], ["O", 0.163, 0.3082, 0.9618], ["Mg", 0.3552, 0.8605, 0.8713], ["O", 0.8935, 0.9638, 0.7357], ["Nd", 0.9539, 0.907, 0.8775], ["O", 0.3539, 0.9517, 0.8001], ["O", 0.0505, 0.8363, 0.684], ["Mg", 0.1475, 0.4984, 0.6599], ["O", 0.5342, 0.7795, 0.9035], ["O", 0.8296, 0.6706, 0.9605], ["O", 0.4256, 0.1937, 0.7409], ["Mg", 0.6799, 0.162, 0.9468], ["Mg", 0.5137, 0.3079, 0.7785], ["Mg", 0.2913, 0.5613, 0.8296], ["O", 0.7386, 0.703, 0.8779], ["Mg", 0.318, 0.4698, 0.942], ["Mg", 0.273, 0.755, 0.7842], ["O", 0.3917, 0.6869, 0.798], ["Mg", 0.8348, 0.8389, 0.6538], ["Nd", 0.65, 0.6664, 0.9245], ["O", 0.9796, 0.4914, 0.9601], ["Mg", 0.8439, 0.3319, 0.6534], ["Mg", 0.3428, 0.1436, 0.8329], ["Mg", 0.4023, 0.3747, 0.8691], ["O", 0.248, 0.6501, 0.8648], ["Nd", 0.0998, 0.709, 0.7188], ["Mg", 0.7204, 0.8967, 0.7117], ["O", 0.4343, 0.1662, 0.9106], ["O", 0.8466, 0.7046, 0.7633], ["O", 0.7854, 0.6009, 0.8327], ["O", 0.2535, 0.9571, 0.8562], ["O", 0.837, 0.6729, 0.6373], ["O", 0.5041, 0.003, 0.9604], ["Mg", 0.7231, 0.4088, 0.8264], ["O", 0.5566, 0.9774, 0.8584], ["Mg", 0.3376, 0.0022, 0.9409]]}, "structure_after_r2scan": {"lattice_angstrom": [[9.567, 5.524, 0.0], [-9.567, 5.524, 0.0], [0.0, 0.0, 46.943]], "sites_fractional": [["Ga", 0.0044, 0.504, 0.5969], ["Ga", 0.1729, 0.8352, 0.5972], ["Ga", 0.0047, 0.0023, 0.5979], ["Ga", 0.1702, 0.338, 0.5994], ["Ga", 0.3348, 0.6682, 0.5987], ["Ga", 0.3373, 0.1707, 0.5976], ["Ga", 0.5036, 0.502, 0.598], ["Ga", 0.6666, 0.8333, 0.5971], ["Ga", 0.505, 0.0018, 0.5978], ["Ga", 0.6702, 0.3379, 0.5966], ["Ga", 0.8354, 0.6681, 0.5977], ["Ga", 0.8356, 0.1687, 0.5968], ["N", 0.1712, 0.669, 0.5835], ["N", 0.3385, 0.0041, 0.5843], ["N", 0.17, 0.1712, 0.5847], ["N", 0.3359, 0.5023, 0.5847], ["N", 0.5009, 0.834, 0.5841], ["N", 0.5023, 0.336, 0.5836], ["N", 0.6693, 0.6683, 0.584], ["N", 0.8359, 0.0005, 0.5842], ["N", 0.6692, 0.1689, 0.5836], ["N", 0.8372, 0.5038, 0.5835], ["N", 0.0043, 0.8353, 0.5843], ["N", 0.0041, 0.3358, 0.5842], ["Ga", 0.1676, 0.6671, 0.5423], ["Ga", 0.3342, 0.0007, 0.5426], ["Ga", 0.1671, 0.1677, 0.5429], ["Ga", 0.3334, 0.5002, 0.543], ["Ga", 0.4997, 0.8332, 0.5426], ["Ga", 0.5001, 0.3337, 0.5424], ["Ga", 0.667, 0.6666, 0.5425], ["Ga", 0.8338, 1.0, 0.5426], ["Ga", 0.6667, 0.1668, 0.5423], ["Ga", 0.834, 0.5007, 0.5423], ["Ga", 0.0005, 0.8335, 0.5427], ["Ga", 0.0011, 0.3338, 0.5426], ["N", 0.0, 0.5, 0.5287], ["N", 0.1667, 0.8333, 0.5287], ["N", 0.0, 0.0, 0.5287], ["N", 0.1667, 0.3333, 0.5287], ["N", 0.3333, 0.6667, 0.5287], ["N", 0.3333, 0.1667, 0.5287], ["N", 0.5, 0.5, 0.5287], ["N", 0.6667, 0.8333, 0.5287], ["N", 0.5, 0.0, 0.5287], ["N", 0.6667, 0.3333, 0.5287], ["N", 0.8333, 0.6667, 0.5287], ["N", 0.8333, 0.1667, 0.5287], ["Ga", 0.0, 0.5, 0.487], ["Ga", 0.1667, 0.8333, 0.487], ["Ga", 0.0, 0.0, 0.487], ["Ga", 0.1667, 0.3333, 0.487], ["Ga", 0.3333, 0.6667, 0.487], ["Ga", 0.3333, 0.1667, 0.487], ["Ga", 0.5, 0.5, 0.487], ["Ga", 0.6667, 0.8333, 0.487], ["Ga", 0.5, 0.0, 0.487], ["Ga", 0.6667, 0.3333, 0.487], ["Ga", 0.8333, 0.6667, 0.487], ["Ga", 0.8333, 0.1667, 0.487], ["N", 0.1667, 0.6667, 0.4734], ["N", 0.3333, 1.0, 0.4734], ["N", 0.1667, 0.1667, 0.4734], ["N", 0.3333, 0.5, 0.4734], ["N", 0.5, 0.8333, 0.4734], ["N", 0.5, 0.3333, 0.4734], ["N", 0.6667, 0.6667, 0.4734], ["N", 0.8333, 1.0, 0.4734], ["N", 0.6667, 0.1667, 0.4734], ["N", 0.8333, 0.5, 0.4734], ["N", 0.0, 0.8333, 0.4734], ["N", 1.0, 0.3333, 0.4734], ["Ga", 0.1667, 0.6667, 0.4317], ["Ga", 0.3333, 1.0, 0.4317], ["Ga", 0.1667, 0.1667, 0.4317], ["Ga", 0.3333, 0.5, 0.4317], ["Ga", 0.5, 0.8333, 0.4317], ["Ga", 0.5, 0.3333, 0.4317], ["Ga", 0.6667, 0.6667, 0.4317], ["Ga", 0.8333, 1.0, 0.4317], ["Ga", 0.6667, 0.1667, 0.4317], ["Ga", 0.8333, 0.5, 0.4317], ["Ga", 0.0, 0.8333, 0.4317], ["Ga", 1.0, 0.3333, 0.4317], ["N", 0.0, 0.5, 0.4181], ["N", 0.1667, 0.8333, 0.4181], ["N", 0.0, 0.0, 0.4181], ["N", 0.1667, 0.3333, 0.4181], ["N", 0.3333, 0.6667, 0.4181], ["N", 0.3333, 0.1667, 0.4181], ["N", 0.5, 0.5, 0.4181], ["N", 0.6667, 0.8333, 0.4181], ["N", 0.5, 0.0, 0.4181], ["N", 0.6667, 0.3333, 0.4181], ["N", 0.8333, 0.6667, 0.4181], ["N", 0.8333, 0.1667, 0.4181], ["Ga", 0.0, 0.5, 0.3764], ["Ga", 0.1667, 0.8333, 0.3764], ["Ga", 0.0, 0.0, 0.3764], ["Ga", 0.1667, 0.3333, 0.3764], ["Ga", 0.3333, 0.6667, 0.3764], ["Ga", 0.3333, 0.1667, 0.3764], ["Ga", 0.5, 0.5, 0.3764], ["Ga", 0.6667, 0.8333, 0.3764], ["Ga", 0.5, 0.0, 0.3764], ["Ga", 0.6667, 0.3333, 0.3764], ["Ga", 0.8333, 0.6667, 0.3764], ["Ga", 0.8333, 0.1667, 0.3764], ["N", 0.1667, 0.6667, 0.3628], ["N", 0.3333, 1.0, 0.3628], ["N", 0.1667, 0.1667, 0.3628], ["N", 0.3333, 0.5, 0.3628], ["N", 0.5, 0.8333, 0.3628], ["N", 0.5, 0.3333, 0.3628], ["N", 0.6667, 0.6667, 0.3628], ["N", 0.8333, 1.0, 0.3628], ["N", 0.6667, 0.1667, 0.3628], ["N", 0.8333, 0.5, 0.3628], ["N", 0.0, 0.8333, 0.3628], ["N", 1.0, 0.3333, 0.3628], ["H", 0.3333, 1.0, 0.341], ["H", 0.1667, 0.1667, 0.341], ["H", 0.3333, 0.5, 0.341], ["H", 0.5, 0.8333, 0.341], ["H", 0.6667, 0.6667, 0.341], ["H", 0.6667, 0.1667, 0.341], ["H", 0.8333, 0.5, 0.341], ["H", 0.0, 0.8333, 0.341], ["H", 1.0, 0.3333, 0.341], ["Ga", 0.9946, 0.5025, 0.9995], ["Ga", 0.1643, 0.832, 0.9991], ["Ga", 0.9961, 0.9948, 0.0033], ["Ga", 0.1663, 0.3286, 0.0013], ["Ga", 0.3278, 0.6621, 0.9978], ["Ga", 0.3337, 0.1657, 0.0007], ["Ga", 0.499, 0.4972, 0.9988], ["Ga", 0.6563, 0.8274, 0.0], ["Ga", 0.4978, 0.9986, 0.9999], ["Ga", 0.6644, 0.3326, 0.0], ["Ga", 0.8282, 0.6681, 0.9992], ["Ga", 0.8329, 0.1659, 0.0026], ["N", 0.1643, 0.6649, 0.0127], ["N", 0.3314, 0.9978, 0.0135], ["N", 0.1653, 0.1635, 0.0147], ["N", 0.332, 0.4986, 0.0129], ["N", 0.4915, 0.8293, 0.0133], ["N", 0.4991, 0.3325, 0.0139], ["N", 0.6619, 0.6648, 0.0135], ["N", 0.8268, 0.9953, 0.0143], ["N", 0.6647, 0.1657, 0.0138], ["N", 0.8291, 0.5009, 0.0134], ["N", 0.9975, 0.8283, 0.0143], ["N", 0.0007, 0.3361, 0.0134], ["Ga", 0.1669, 0.6667, 0.0546], ["Ga", 0.3329, 0.9995, 0.0551], ["Ga", 0.1672, 0.1666, 0.0559], ["Ga", 0.334, 0.5007, 0.0548], ["Ga", 0.4985, 0.8326, 0.0549], ["Ga", 0.5001, 0.3337, 0.0552], ["Ga", 0.6662, 0.6663, 0.055], ["Ga", 0.8318, 0.9988, 0.0558], ["Ga", 0.6657, 0.1666, 0.0554], ["Ga", 0.8328, 0.5005, 0.055], ["Ga", 0.9998, 0.8316, 0.0555], ["Ga", 0.0007, 0.3346, 0.0553], ["N", 0.0, 0.5, 0.069], ["N", 0.1667, 0.8333, 0.069], ["N", 0.0, 0.0, 0.069], ["N", 0.1667, 0.3333, 0.069], ["N", 0.3333, 0.6667, 0.069], ["N", 0.3333, 0.1667, 0.069], ["N", 0.5, 0.5, 0.069], ["N", 0.6667, 0.8333, 0.069], ["N", 0.5, 0.0, 0.069], ["N", 0.6667, 0.3333, 0.069], ["N", 0.8333, 0.6667, 0.069], ["N", 0.8333, 0.1667, 0.069], ["Ga", 0.0, 0.5, 0.1107], ["Ga", 0.1667, 0.8333, 0.1107], ["Ga", 0.0, 0.0, 0.1107], ["Ga", 0.1667, 0.3333, 0.1107], ["Ga", 0.3333, 0.6667, 0.1107], ["Ga", 0.3333, 0.1667, 0.1107], ["Ga", 0.5, 0.5, 0.1107], ["Ga", 0.6667, 0.8333, 0.1107], ["Ga", 0.5, 0.0, 0.1107], ["Ga", 0.6667, 0.3333, 0.1107], ["Ga", 0.8333, 0.6667, 0.1107], ["Ga", 0.8333, 0.1667, 0.1107], ["N", 0.1667, 0.6667, 0.1243], ["N", 0.3333, 1.0, 0.1243], ["N", 0.1667, 0.1667, 0.1243], ["N", 0.3333, 0.5, 0.1243], ["N", 0.5, 0.8333, 0.1243], ["N", 0.5, 0.3333, 0.1243], ["N", 0.6667, 0.6667, 0.1243], ["N", 0.8333, 1.0, 0.1243], ["N", 0.6667, 0.1667, 0.1243], ["N", 0.8333, 0.5, 0.1243], ["N", 0.0, 0.8333, 0.1243], ["N", 1.0, 0.3333, 0.1243], ["Ga", 0.1667, 0.6667, 0.166], ["Ga", 0.3333, 1.0, 0.166], ["Ga", 0.1667, 0.1667, 0.166], ["Ga", 0.3333, 0.5, 0.166], ["Ga", 0.5, 0.8333, 0.166], ["Ga", 0.5, 0.3333, 0.166], ["Ga", 0.6667, 0.6667, 0.166], ["Ga", 0.8333, 1.0, 0.166], ["Ga", 0.6667, 0.1667, 0.166], ["Ga", 0.8333, 0.5, 0.166], ["Ga", 0.0, 0.8333, 0.166], ["Ga", 1.0, 0.3333, 0.166], ["N", 0.0, 0.5, 0.1796], ["N", 0.1667, 0.8333, 0.1796], ["N", 0.0, 0.0, 0.1796], ["N", 0.1667, 0.3333, 0.1796], ["N", 0.3333, 0.6667, 0.1796], ["N", 0.3333, 0.1667, 0.1796], ["N", 0.5, 0.5, 0.1796], ["N", 0.6667, 0.8333, 0.1796], ["N", 0.5, 0.0, 0.1796], ["N", 0.6667, 0.3333, 0.1796], ["N", 0.8333, 0.6667, 0.1796], ["N", 0.8333, 0.1667, 0.1796], ["Ga", 0.0, 0.5, 0.2213], ["Ga", 0.1667, 0.8333, 0.2213], ["Ga", 0.0, 0.0, 0.2213], ["Ga", 0.1667, 0.3333, 0.2213], ["Ga", 0.3333, 0.6667, 0.2213], ["Ga", 0.3333, 0.1667, 0.2213], ["Ga", 0.5, 0.5, 0.2213], ["Ga", 0.6667, 0.8333, 0.2213], ["Ga", 0.5, 0.0, 0.2213], ["Ga", 0.6667, 0.3333, 0.2213], ["Ga", 0.8333, 0.6667, 0.2213], ["Ga", 0.8333, 0.1667, 0.2213], ["N", 0.1667, 0.6667, 0.2349], ["N", 0.3333, 1.0, 0.2349], ["N", 0.1667, 0.1667, 0.2349], ["N", 0.3333, 0.5, 0.2349], ["N", 0.5, 0.8333, 0.2349], ["N", 0.5, 0.3333, 0.2349], ["N", 0.6667, 0.6667, 0.2349], ["N", 0.8333, 1.0, 0.2349], ["N", 0.6667, 0.1667, 0.2349], ["N", 0.8333, 0.5, 0.2349], ["N", 0.0, 0.8333, 0.2349], ["N", 1.0, 0.3333, 0.2349], ["H", 0.3333, 1.0, 0.2567], ["H", 0.1667, 0.1667, 0.2567], ["H", 0.3333, 0.5, 0.2567], ["H", 0.5, 0.8333, 0.2567], ["H", 0.6667, 0.6667, 0.2567], ["H", 0.6667, 0.1667, 0.2567], ["H", 0.8333, 0.5, 0.2567], ["H", 0.0, 0.8333, 0.2567], ["H", 1.0, 0.3333, 0.2567], ["O", 0.3231, 0.651, 0.9576], ["O", 0.7072, 0.3658, 0.7861], ["O", 0.6663, 0.3292, 0.9603], ["O", 0.6439, 0.8345, 0.9608], ["Mg", 0.3463, 0.8479, 0.6593], ["Mg", 0.2625, 0.0863, 0.8878], ["Mg", 0.1557, 0.1377, 0.9471], ["Mg", 0.4827, 0.3973, 0.7273], ["O", 0.4355, 0.5485, 0.8489], ["O", 0.3416, 0.1725, 0.6377], ["O", 0.8525, 0.0179, 0.6818], ["Mg", 0.6343, 0.6548, 0.8428], ["Mg", 0.6853, 0.0034, 0.6558], ["O", 0.6643, 0.8317, 0.6369], ["O", 0.0986, 0.6878, 0.8086], ["Nd", 0.9936, 0.201, 0.723], ["Mg", 0.5101, 0.1653, 0.6535], ["Mg", 0.8255, 0.9918, 0.9503], ["O", 0.3352, 0.8667, 0.9129], ["O", 0.7548, 0.1697, 0.9065], ["Nd", 0.9712, 0.2993, 0.8769], ["O", 0.324, 0.8359, 0.7455], ["O", 0.0105, 0.9349, 0.807], ["Nd", 0.4923, 0.6557, 0.6674], ["O", 0.9519, 0.4852, 0.746], ["Mg", 0.0063, 0.6833, 0.6541], ["O", 0.3306, 0.6692, 0.6383], ["O", 0.9885, 0.9888, 0.9644], ["O", 0.0854, 0.39, 0.8326], ["Nd", 0.1452, 0.6597, 0.924], ["Mg", 0.6914, 0.9724, 0.8879], ["O", 0.6664, 0.7756, 0.8088], ["O", 0.8791, 0.0704, 0.8595], ["O", 0.7272, 0.7341, 0.6897], ["O", 0.1165, 0.005, 0.915], ["O", 0.4399, 0.4348, 0.6902], ["Nd", 0.5718, 0.9358, 0.8132], ["O", 0.1838, 0.8362, 0.6366], ["O", 0.6829, 0.4917, 0.7263], ["Mg", 0.0053, 0.3388, 0.9486], ["O", 0.0053, 0.5109, 0.6361], ["O", 0.4584, 0.4502, 0.7673], ["Mg", 0.5041, 0.329, 0.939], ["O", 0.8571, 0.4252, 0.859], ["O", 0.5009, 0.4974, 0.6373], ["O", 0.5521, 0.8984, 0.6926], ["Nd", 0.6144, 0.2307, 0.8812], ["Mg", 0.2643, 0.0805, 0.712], ["O", 0.9574, 0.6822, 0.9094], ["O", 0.5672, 0.7339, 0.7379], ["O", 0.4913, 0.4858, 0.9596], ["O", 0.841, 0.1681, 0.9627], ["Mg", 0.3897, 0.6232, 0.8833], ["O", 0.0851, 0.2426, 0.7693], ["Nd", 0.9796, 0.145, 0.8131], ["Nd", 0.6892, 0.4999, 0.6727], ["Mg", 0.8343, 0.75, 0.8041], ["O", 0.2381, 0.2094, 0.8613], ["O", 0.673, 0.3385, 0.6356], ["O", 0.3659, 0.0307, 0.684], ["O", 0.1479, 0.9459, 0.7419], ["Nd", 0.556, 0.0937, 0.7165], ["Mg", 0.5213, 0.6532, 0.7776], ["O", 0.3335, 0.1663, 0.9614], ["Mg", 0.0001, 0.1715, 0.657], ["O", 0.6764, 0.2628, 0.6854], ["Mg", 0.2734, 0.3081, 0.7776], ["Mg", 0.8088, 0.5239, 0.759], ["Mg", 0.9883, 0.9161, 0.7631], ["O", 0.1042, 0.4283, 0.9134], ["Mg", 0.3295, 0.3259, 0.6568], ["O", 0.5321, 0.3115, 0.8445], ["O", 0.5154, 0.0019, 0.6376], ["O", 0.7833, 0.195, 0.7345], ["Mg", 0.8118, 0.5763, 0.8787], ["Mg", 0.9993, 0.836, 0.9418], ["O", 0.6756, 0.4462, 0.9085], ["Mg", 0.4118, 0.7583, 0.7221], ["Mg", 0.7211, 0.6853, 0.7313], ["O", 0.3236, 0.179, 0.7935], ["O", 0.1457, 0.1422, 0.6931], ["O", 0.7791, 0.1308, 0.799], ["Mg", 0.8162, 0.51, 0.9411], ["O", 0.1634, 0.8366, 0.9598], ["O", 0.4102, 0.4834, 0.9062], ["O", 0.9907, 0.3359, 0.685], ["Mg", 0.8251, 0.2872, 0.7717], ["Mg", 0.1801, 0.9963, 0.6557], ["O", 0.8369, 0.171, 0.6362], ["O", 0.9142, 0.5499, 0.6864], ["Mg", 0.3122, 0.0216, 0.7671], ["Mg", 0.1597, 0.8772, 0.8197], ["Mg", 0.8602, 0.3818, 0.7101], ["O", 0.0118, 0.0046, 0.6375], ["O", 0.1725, 0.3424, 0.6399], ["Mg", 0.0491, 0.5565, 0.839], ["O", 0.8226, 0.9328, 0.9126], ["Mg", 0.4733, 0.8336, 0.9395], ["Mg", 0.9797, 0.9485, 0.7004], ["O", 0.2599, 0.6696, 0.6923], ["O", 0.1601, 0.3116, 0.9612], ["Mg", 0.3501, 0.8684, 0.8713], ["O", 0.8844, 0.9568, 0.7351], ["Nd", 0.949, 0.9202, 0.8781], ["O", 0.3614, 0.9455, 0.8007], ["O", 0.0554, 0.8416, 0.6846], ["Mg", 0.1469, 0.5019, 0.6608], ["O", 0.533, 0.7864, 0.9033], ["O", 0.824, 0.6749, 0.9598], ["O", 0.4311, 0.1925, 0.7399], ["Mg", 0.6797, 0.1686, 0.946], ["Mg", 0.5131, 0.3059, 0.7781], ["Mg", 0.2858, 0.5563, 0.8295], ["O", 0.7411, 0.7126, 0.8783], ["Mg", 0.3172, 0.4751, 0.9421], ["Mg", 0.2652, 0.7506, 0.7844], ["O", 0.3803, 0.6785, 0.7972], ["Mg", 0.8331, 0.8418, 0.6533], ["Nd", 0.6452, 0.6721, 0.9241], ["O", 0.9778, 0.495, 0.9597], ["Mg", 0.8448, 0.3383, 0.6538], ["Mg", 0.3414, 0.1565, 0.8335], ["Mg", 0.4058, 0.3849, 0.8702], ["O", 0.2441, 0.6563, 0.8634], ["Nd", 0.0983, 0.7128, 0.7192], ["Mg", 0.7135, 0.8959, 0.7112], ["O", 0.4329, 0.17, 0.91], ["O", 0.8476, 0.7133, 0.764], ["O", 0.7829, 0.6086, 0.8328], ["O", 0.2502, 0.9663, 0.8557], ["O", 0.8383, 0.6765, 0.6374], ["O", 0.5047, 0.0075, 0.96], ["Mg", 0.7224, 0.4177, 0.8262], ["O", 0.5545, 0.9902, 0.8592], ["Mg", 0.3369, 0.005, 0.9405]]}, "definitions": "The barrier for holes is the channel's valence edge less the insulator's, and that for electrons is the insulator's conduction edge less the channel's. By our own rule, the glass's valence edge passes over one filled level for every 20 anions, which in oxides usually puts it 0.2 to 0.7 eV under the highest, and with nitrogen can put it further. Its conduction edge passes over up to as many empty levels that are spread over fewer than ten atoms.", "run_times": ["r²SCAN and HSE06 on the channel's crystal in our DFT code (4 atoms): 11 s on 16 vCPUs (Intel Xeon).", "melt, quench and vibrations of the glass with PET-MAD, 6 runs (126 atoms): 2,586 to 3,061 s each on 4 vCPUs (AMD EPYC).", "r²SCAN relaxation of the glass in our DFT code, 6 runs (126 atoms): 118 to 537 s each on 16 vCPUs (AMD EPYC, Intel Xeon).", "levels of the glass in our DFT code, once with HSE06 and twice with dielectric-dependent PBE0, 6 runs (126 atoms): 333 to 636 s each on 16 vCPUs (AMD EPYC, Intel Xeon).", "melt and quench of the insulator on the channel with PET-MAD, 10 runs (303 atoms): 688 to 2,067 s each on 16 vCPUs (AMD EPYC, Intel Xeon).", "r²SCAN relaxation of the stack in our DFT code, 10 runs (393 atoms): 474 to 1,076 s each on 16 vCPUs (AMD EPYC, Intel Xeon)."]}